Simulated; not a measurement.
{"formula": "CaV2Ga4", "space_group": "I4/mmm", "property": "magnetic ground state among collinear orders", "method": {"name": "r²SCAN", "program": "dft", "known_error": "On metals of V to Ni other than oxides and halides in our tests, it told rightly whether a magnet has a net moment or is an antiferromagnet in 82 of 96, made strong magnets' net moments 14% too large on average, and gave moments to 13 of 22 that have no magnetic order. Its competing phases and elements may have used any of our builds. Put on one zero, their energies agreed within 0.13 meV per atom in nine of ten, but about one magnetic run in fifty ended in another state."}, "notes": ["The moments are spins alone, and a site's is that within a sphere whose radius is about 0.4 of its atom's shortest bond.", "Plain r²SCAN's moments in the antiferromagnetic metals that we tested were about right where the measured ones are large, but 1 to 2 μB too high where those are about 2 μB or less. Plain r²SCAN also gives moments, small or large, to many metals that have no magnetic order."], "caution": "Some of these results are doubtful; see the notes after them.", "structure": {"cell": {"a": 6.657, "c": 5.314}, "sites": [["Ca", "2a", 0, 0, 0], ["V", "4d", 0, 0.5, 0.25], ["Ga", "8h", 0.303, 0.303, 0]], "relaxed_in": "r²SCAN", "starting_structure": "a calculated one, made by putting other elements into a structure from the Materials Project or the Crystallography Open Database and relaxing it with the learned potential PET-OMat"}, "values": {"magnetic_order": "antiferromagnetic", "kind_of_order_is_decided_in_this_method": true, "net_moment_μB_per_formula_unit": 0.0, "site_moments_μB": {"V": [2.0, -2.0]}, "list_of_orders": [{"order": "the ground state's order (spins opposed in all of the V–V pairs at 2.66 Å and none at 4.71 Å)", "energy_meV_per_magnetic_atom": -292}, {"order": "spins opposed in all of the V–V pairs at 2.66 Å and all at 4.71 Å (1.5 μB on V)", "energy_meV_per_magnetic_atom": -116}, {"order": "spins opposed in half of the V–V pairs at 2.66 Å and half at 4.71 Å (1.4 μB on V)", "energy_meV_per_magnetic_atom": -41}, {"order": "spins opposed in none of the V–V pairs at 2.66 Å and all at 4.71 Å (1.0 μB on V)", "energy_meV_per_magnetic_atom": -38}, {"order": "parallel spins (0.9 μB on V)", "energy_meV_per_magnetic_atom": 0}]}, "ground_state": {"method": "r²SCAN", "program": "dft", "energy_above_hull_meV_per_atom": 0}, "notes_on_the_results": {"notes": ["By their coarse meshes of k-points, the list's energies can be several meV off.", "Spins are opposed in all of the V–V pairs at 2.66 Å. The spins form alternating (001) layers, 2.7 Å apart.", "This is the lowest state found from 18 collinear starts. The list's distances and energies, per V, are from rougher runs with fewer k-points, on one structure close to the final one. With the two compared states relaxed and with the full k-points, this state lies 266 meV per V below parallel spins. The list leaves out further states, from −20 up."]}}